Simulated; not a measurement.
{"series": "recombinative desorption, as the reaction changes (crystal: Ge; face: (001)-2×1; cover of the other sites: none; site: neighbouring atoms of two dimers in one row; strain: strained by −1.5% in its plane)", "what_changes": "the reaction", "about": "These values are gathered from the members' own records, and the series may have further members that aren't given here. A pair of members is compared in the methods that have both. The methods disagree on it if two put it in opposite orders, each by more than any stated margin, and it's otherwise too close to tell if one is within that margin. Signs are counted likewise. A percentage is null where the mean size is within the margin. Agreement between methods doesn't show that they're right.", "quantities": [{"quantity": "the barrier from the lowest earlier minimum on the surface to the saddle, in eV", "methods_and_checks": ["Plane-wave PAW DFT on slabs in the DFT code, with no zero-point terms. A learned potential proposed the structures, r²SCAN+rVV10 converged them, and any other method is a single point on those. This sort of step missed our check against measurements. Against 6 measured barriers to the desorption of H₂ from Si, Ge and diamond, and of HCl and HBr from Ge, with zero-point terms added and the lowest of our mechanisms for each, r²SCAN+rVV10 was off by 0.33 eV on average (15% of their mean size), and too high in 4. On the same structures the error was 0.34 eV (15%) in HSE06-D3(BJ), 0.43 eV (19%) in rev-vdW-DF2, 0.49 eV (21%) in RPBE. Of 8 differences over 0.3 eV between those cases, r²SCAN+rVV10 had the right sign in 8, and was off by 0.63 eV (39%) on average. Most of the references rest on desorption peaks with an assumed prefactor, and are uncertain by about 15%. The largest misses, on diamond, are each for one mechanism. RPBE has no dispersion term, so can put a state that dispersion binds, as it does a large adsorbed molecule, far too high. The methods' agreement is therefore also counted without it."], "members": [{"member": "Cl* + H* → HCl(g), at neighbouring atoms of two dimers in one row (Ge–Cl and Ge–H)", "r²SCAN+rVV10": 1.34, "HSE06-D3(BJ)": 1.33, "rev-vdW-DF2": 1.11, "RPBE": 1.13}, {"member": "H* + H* → H₂(g), at neighbouring atoms of two dimers in one row (Ge–H and Ge–H)", "r²SCAN+rVV10": 1.48, "HSE06-D3(BJ)": 1.56, "rev-vdW-DF2": 1.21, "RPBE": 1.24}], "agreement": {"margin": 0.03, "all methods but RPBE": {"on_each_member's_sign": {"agree": 2, "disagree": 0}, "on_each_pair's_order": {"agree": 1, "disagree": 0}}, "all methods": {"on_each_member's_sign": {"agree": 2, "disagree": 0}, "on_each_pair's_order": {"agree": 1, "disagree": 0}}, "HSE06-D3(BJ) against r²SCAN+rVV10": {"on_each_member's_sign": {"agree": 2, "disagree": 0}, "on_each_pair's_order": {"agree": 1, "disagree": 0}, "mean_difference": 0.035, "mean_absolute_difference_as_percent_of_the_mean_size": 3.2, "mean_absolute_difference_in_changes_between_members_as_percent_of_their_mean_size": 64.3}, "rev-vdW-DF2 against r²SCAN+rVV10": {"on_each_member's_sign": {"agree": 2, "disagree": 0}, "on_each_pair's_order": {"agree": 1, "disagree": 0}, "mean_difference": -0.25, "mean_absolute_difference_as_percent_of_the_mean_size": 17.7, "mean_absolute_difference_in_changes_between_members_as_percent_of_their_mean_size": 28.6}, "RPBE against r²SCAN+rVV10": {"on_each_member's_sign": {"agree": 2, "disagree": 0}, "on_each_pair's_order": {"agree": 1, "disagree": 0}, "mean_difference": -0.225, "mean_absolute_difference_as_percent_of_the_mean_size": 16.0, "mean_absolute_difference_in_changes_between_members_as_percent_of_their_mean_size": 21.4}}}, {"quantity": "the largest rise on the whole way from the reactants to the products, any desorption included, in eV", "methods_and_checks": ["Plane-wave PAW DFT on slabs in the DFT code, with no zero-point terms. A learned potential proposed the structures, r²SCAN+rVV10 converged them, and any other method is a single point on those. This sort of step missed our check against measurements. Against 6 measured barriers to the desorption of H₂ from Si, Ge and diamond, and of HCl and HBr from Ge, with zero-point terms added and the lowest of our mechanisms for each, r²SCAN+rVV10 was off by 0.33 eV on average (15% of their mean size), and too high in 4. On the same structures the error was 0.34 eV (15%) in HSE06-D3(BJ), 0.43 eV (19%) in rev-vdW-DF2, 0.49 eV (21%) in RPBE. Of 8 differences over 0.3 eV between those cases, r²SCAN+rVV10 had the right sign in 8, and was off by 0.63 eV (39%) on average. Most of the references rest on desorption peaks with an assumed prefactor, and are uncertain by about 15%. The largest misses, on diamond, are each for one mechanism. RPBE has no dispersion term, so can put a state that dispersion binds, as it does a large adsorbed molecule, far too high. The methods' agreement is therefore also counted without it."], "members": [{"member": "Cl* + H* → HCl(g), at neighbouring atoms of two dimers in one row (Ge–Cl and Ge–H)", "r²SCAN+rVV10": 1.75, "HSE06-D3(BJ)": 1.69, "rev-vdW-DF2": 1.42, "RPBE": 1.13}, {"member": "H* + H* → H₂(g), at neighbouring atoms of two dimers in one row (Ge–H and Ge–H)", "r²SCAN+rVV10": 1.48, "HSE06-D3(BJ)": 1.56, "rev-vdW-DF2": 1.21, "RPBE": 1.24}], "agreement": {"margin": 0.03, "all methods but RPBE": {"on_each_member's_sign": {"agree": 2, "disagree": 0}, "on_each_pair's_order": {"agree": 1, "disagree": 0}}, "all methods": {"on_each_member's_sign": {"agree": 2, "disagree": 0}, "on_each_pair's_order": {"agree": 0, "disagree": 1}}, "HSE06-D3(BJ) against r²SCAN+rVV10": {"on_each_member's_sign": {"agree": 2, "disagree": 0}, "on_each_pair's_order": {"agree": 1, "disagree": 0}, "mean_difference": 0.01, "mean_absolute_difference_as_percent_of_the_mean_size": 4.3, "mean_absolute_difference_in_changes_between_members_as_percent_of_their_mean_size": 51.9}, "rev-vdW-DF2 against r²SCAN+rVV10": {"on_each_member's_sign": {"agree": 2, "disagree": 0}, "on_each_pair's_order": {"agree": 1, "disagree": 0}, "mean_difference": -0.3, "mean_absolute_difference_as_percent_of_the_mean_size": 18.6, "mean_absolute_difference_in_changes_between_members_as_percent_of_their_mean_size": 22.2}, "RPBE against r²SCAN+rVV10": {"on_each_member's_sign": {"agree": 2, "disagree": 0}, "on_each_pair's_order": {"agree": 0, "disagree": 1}, "mean_difference": -0.43, "mean_absolute_difference_as_percent_of_the_mean_size": 26.6, "mean_absolute_difference_in_changes_between_members_as_percent_of_their_mean_size": 140.7}}}, {"quantity": "the reaction energy, in eV", "methods_and_checks": ["Plane-wave PAW DFT on slabs in the DFT code, with no zero-point terms. A learned potential proposed the structures, r²SCAN+rVV10 converged them, and any other method is a single point on those. This sort of step missed our check against measurements. Against 6 measured barriers to the desorption of H₂ from Si, Ge and diamond, and of HCl and HBr from Ge, with zero-point terms added and the lowest of our mechanisms for each, r²SCAN+rVV10 was off by 0.33 eV on average (15% of their mean size), and too high in 4. On the same structures the error was 0.34 eV (15%) in HSE06-D3(BJ), 0.43 eV (19%) in rev-vdW-DF2, 0.49 eV (21%) in RPBE. Of 8 differences over 0.3 eV between those cases, r²SCAN+rVV10 had the right sign in 8, and was off by 0.63 eV (39%) on average. Most of the references rest on desorption peaks with an assumed prefactor, and are uncertain by about 15%. The largest misses, on diamond, are each for one mechanism. RPBE has no dispersion term, so can put a state that dispersion binds, as it does a large adsorbed molecule, far too high. The methods' agreement is therefore also counted without it."], "members": [{"member": "Cl* + H* → HCl(g), at neighbouring atoms of two dimers in one row (Ge–Cl and Ge–H)", "r²SCAN+rVV10": 1.75, "HSE06-D3(BJ)": 1.69, "rev-vdW-DF2": 1.42, "RPBE": 1.08}, {"member": "H* + H* → H₂(g), at neighbouring atoms of two dimers in one row (Ge–H and Ge–H)", "r²SCAN+rVV10": 0.99, "HSE06-D3(BJ)": 0.93, "rev-vdW-DF2": 0.6, "RPBE": 0.44}], "agreement": {"margin": 0.03, "all methods but RPBE": {"on_each_member's_sign": {"agree": 2, "disagree": 0}, "on_each_pair's_order": {"agree": 1, "disagree": 0}}, "all methods": {"on_each_member's_sign": {"agree": 2, "disagree": 0}, "on_each_pair's_order": {"agree": 1, "disagree": 0}}, "HSE06-D3(BJ) against r²SCAN+rVV10": {"on_each_member's_sign": {"agree": 2, "disagree": 0}, "on_each_pair's_order": {"agree": 1, "disagree": 0}, "mean_difference": -0.06, "mean_absolute_difference_as_percent_of_the_mean_size": 4.4, "mean_absolute_difference_in_changes_between_members_as_percent_of_their_mean_size": 0.0}, "rev-vdW-DF2 against r²SCAN+rVV10": {"on_each_member's_sign": {"agree": 2, "disagree": 0}, "on_each_pair's_order": {"agree": 1, "disagree": 0}, "mean_difference": -0.36, "mean_absolute_difference_as_percent_of_the_mean_size": 26.3, "mean_absolute_difference_in_changes_between_members_as_percent_of_their_mean_size": 7.9}, "RPBE against r²SCAN+rVV10": {"on_each_member's_sign": {"agree": 2, "disagree": 0}, "on_each_pair's_order": {"agree": 1, "disagree": 0}, "mean_difference": -0.61, "mean_absolute_difference_as_percent_of_the_mean_size": 44.5, "mean_absolute_difference_in_changes_between_members_as_percent_of_their_mean_size": 15.8}}}]}